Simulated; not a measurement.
{"formula": "Pd7PtCu4", "space_group": "P-1", "property": "Bader charges", "method": {"name": "r²SCAN, with Bader's analysis of the density", "program": "our DFT code", "known_error": "In our tests on over 100 crystals, our DFT code's and VASP's mean charges of an element differed by 0.01 e in the median, and by about 0.3 e at most, in perchlorates, where our DFT code's match a calculation with all the electrons."}, "notes": ["Sites are numbered by element in the order of the structure's list, and are given only where an element's atoms differ by 0.05 e or more.", "A Bader charge is not an oxidation state: in a salt it's usually smaller, and in an alloy it also counts how the atoms share the space.", "Our own script averages the atoms' charges, and gives any maximum of the density on a bond between two like atoms of a non-metal or metalloid to those atoms.", "Electrons between the atoms, as in an electride, count as an atom's unless the density has a maximum there.", "The values leave out spin–orbit coupling."], "structure": {"cell": {"a": 4.706, "b": 5.38, "c": 7.112, "alpha": 78.94, "beta": 71.4, "gamma": 89.84}, "sites": [["Pd", "1a", 0, 0, 0], ["Pd", "2i", 0.1714, 0.4148, 0.3425], ["Pd", "2i", 0.3283, 0.8371, 0.6581], ["Pd", "2i", 0.4987, 0.2486, 0.9974], ["Pt", "1c", 0, 0.5, 0], ["Cu", "2i", 0.1668, 0.9156, 0.3346], ["Cu", "2i", 0.3334, 0.3333, 0.6665]], "relaxed_in": "r²SCAN", "starting_structure": "a calculated one from the Alexandria database"}, "values": {"mean_charges_e": {"Pd": -0.11, "Pt": -0.3, "Cu": 0.27}, "charges_of_unlike_sites_e": {"Pd1": -0.08, "Pd2": -0.14, "Pd3": -0.15, "Pd4": -0.06}, "mean_basin_volumes_Å3": {"Pd": 15.0, "Pt": 16.7, "Cu": 11.3}}, "ground_state": {"method": "r²SCAN", "program": "our DFT code", "energy_above_hull_meV_per_atom": 23, "magnetic_order": "none"}, "run_times": {"this_property": ["Our DFT code, r²SCAN single point with Bader charges (12 atoms, 540 k-points): 43 s on 16 vCPUs (AMD EPYC)."]}}